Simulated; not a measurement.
{"formula": "YAg7Zn5", "space_group": "Imm2", "property": "Bader charges", "method": {"name": "r²SCAN, with Bader's analysis of the density", "program": "our DFT code", "known_error": "In our tests on over 100 crystals, our DFT code's and VASP's mean charges of an element differed by 0.01 e in the median, and by about 0.3 e at most, in perchlorates, where our DFT code's match a calculation with all the electrons."}, "notes": ["Sites are numbered by element in the order of the structure's list, and are given only where an element's atoms differ by 0.05 e or more.", "A Bader charge is not an oxidation state: in a salt it's usually smaller, and in an alloy it also counts how the atoms share the space.", "Our own script averages the atoms' charges, and gives any maximum of the density on a bond between two like atoms of a non-metal or metalloid to those atoms.", "Electrons between the atoms, as in an electride, count as an atom's unless the density has a maximum there."], "structure": {"cell": {"a": 5.13, "b": 9.223, "c": 9.281}, "sites": [["Y", "2a", 0, 0, 0], ["Ag", "2a", 0, 0, 0.3459], ["Ag", "2a", 0, 0, 0.6491], ["Ag", "2b", 0, 0.5, 0.2836], ["Ag", "4d", 0, 0.2929, 0.5074], ["Ag", "4d", 0, 0.3484, 0.0023], ["Zn", "2b", 0, 0.5, 0.7254], ["Zn", "8e", 0.2496, 0.252, 0.7552]], "relaxed_in": "r²SCAN", "starting_structure": "a calculated one from the Alexandria database"}, "values": {"mean_charges_e": {"Y": 1.77, "Ag": -0.32, "Zn": 0.09}, "charges_of_unlike_sites_e": {"Ag1": -0.32, "Ag2": -0.2, "Ag3": -0.36, "Ag4": -0.42, "Ag5": -0.25, "Zn1": 0.03, "Zn2": 0.1}, "mean_basin_volumes_Å3": {"Y": 16.4, "Ag": 19.0, "Zn": 14.1}}, "ground_state": {"method": "r²SCAN", "program": "our DFT code", "energy_above_hull_meV_per_atom": 4, "magnetic_order": "none"}, "run_times": {"this_property": ["Our DFT code, r²SCAN single point with Bader charges (13 atoms, 384 k-points): 20 s on 16 vCPUs (AMD EPYC)."]}}